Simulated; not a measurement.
{"formula": "Sr3W2O9", "space_group": "C2/c", "property": "effective masses", "method": {"name": "r²SCAN without spin–orbit coupling or phonons, as the bare bands' conductivity masses, averaged over each edge's carriers at 300 K", "program": "The DFT code and BoltzTraP2 26.3.1"}, "notes": ["A carrier's mass is the harmonic mean over directions.", "The distance to the next band is the least at one k-point, among the states within 0.1 eV of the edge.", "Spin–orbit coupling on its heavy atoms can change the masses markedly.", "Coordinates of k are in the reciprocal axes of the conventional cell.", "The remaining notes are on the crystal's structure and ground state.", "The measured crystal that matches it was made under high pressure, and may be only metastable at normal pressure.", "In a wide-gap oxide of Ti, V, Nb, Ta, Mo or W, the gap in r²SCAN is typically 0 to 15% below the measured edge of absorption, by our tests."], "caution": "Some of these results are doubtful; see the notes after them.", "structure": {"cell": {"a": 9.666, "b": 5.586, "c": 13.779, "beta": 103.15}, "sites": [["Sr", "4e", 0, 0.2403, 0.25], ["Sr", "8f", 0.1035, 0.2518, 0.5629], ["W", "8f", 0.1988, 0.2594, 0.844], ["O", "4e", 0, 0.7462, 0.25], ["O", "8f", 0.1163, 0.2059, 0.0906], ["O", "8f", 0.1203, 0.4832, 0.9125], ["O", "8f", 0.1579, 0.0071, 0.406], ["O", "8f", 0.2443, 0.4284, 0.2616]], "relaxed_in": "r²SCAN", "starting_structure": "a measured one from the Crystallography Open Database"}, "values": {"electron_mass_mₑ": 1.4, "electron_masses_by_direction_mₑ": {"at 2° from the normal to the bc plane": 1.1, "along b": 1.4, "at 2° from c": 1.8}, "electron_density_of_states_mass_mₑ": 1.3, "effective_density_of_conduction_states_at_300_K_per_cm3": 3.7e+19, "conduction_bottom_at": "Γ", "distance_to_the_next_conduction_band_eV": 0.03, "hole_mass_mₑ": 3.9, "hole_masses_by_direction_mₑ": {"at 23° from the normal to the bc plane": 2.5, "at 23° from c": 5.2, "along b": 6.2}, "hole_density_of_states_mass_mₑ": 7.8, "effective_density_of_valence_states_at_300_K_per_cm3": 5.5e+20, "valence_top_at": "near k = (0, 0.19, 0)", "distance_to_the_next_valence_band_eV": 0.0}, "ground_state": {"method": "r²SCAN", "program": "dft", "energy_above_hull_meV_per_atom": 17, "magnetic_order": "none"}, "notes_on_the_results": {"notes": ["The valence band comes within 0.02 eV of its top at Γ too."], "on_the_method": {"known_error": "We have no test on bands as narrow as its holes', whose masses depend strongly on the functional, and whose real carriers often hop as small polarons, while in our tests the electrons' masses of 12 semiconductors were 8% off HSE06's."}}, "run_times": {"this_property": ["r²SCAN single point with band energies, 5 runs (28 atoms, 30 k-points): from 27 s (bands at 53 k-points) to 1.9 min (bands at 320 k-points) on 16 vCPUs, summing to 5.8 min.", "r²SCAN single point with band energies, 2 runs (28 atoms, 30 k-points): 21 s (bands at 1 k-point) and 23 s (bands at 5 k-points) on 4 vCPUs (Intel Xeon).", "BoltzTraP2, band interpolation and Boltzmann transport (28 atoms, 13 bands, 494 irreducible k-points): 33 s on 4 vCPUs (AMD EPYC).", "Together these used 98 vCPU-minutes."]}}